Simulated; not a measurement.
{"formula": "MnCoGe4", "space_group": "I4/m", "property": "magnetic ground state among collinear orders", "method": {"name": "r²SCAN", "program": "dft", "known_error": "On metals of V to Ni other than oxides and halides in our tests, it told rightly whether a magnet has a net moment or is an antiferromagnet in 82 of 96, made strong magnets' net moments 14% too large on average, and gave moments to 13 of 22 that have no magnetic order. Its competing phases and elements may have used any of our builds. Put on one zero, their energies agreed within 0.13 meV per atom in nine of ten, but about one magnetic run in fifty ended in another state."}, "notes": ["The moments are spins alone, and a site's is that within a sphere whose radius is about 0.4 of its atom's shortest bond.", "A label such as Mn1 counts that element's sites, in the structure's order.", "The polarisation is averaged over about 0.1 eV.", "Moments that are too large can reverse the polarisation's sign, as they do in iron.", "r²SCAN puts the magnetic metals Cr, Fe and Co too low in energy beside many of their compounds, so one that has been made can seem unstable, most of all where that element is among its competing phases.", "In our tests r²SCAN made most magnetic metals' net moments too large, a few by over half. A weak moment can be several times too large, and even a large one may not be real."], "caution": "Some of these results are doubtful; see the notes after them.", "values": {"magnetic_order": "ferrimagnetic", "kind_of_order_is_decided_in_this_method": true, "net_moment_μB_per_formula_unit": 0.92, "magnetisation_T": 0.12, "site_moments_μB": {"Mn1": 3.58, "Mn2": -3.34, "Co": 0.79}, "spin_polarisation_at_fermi_level_percent": 34, "list_of_orders": [{"order": "the ground state's order (spins opposed in half of the Co–Mn pairs at 2.58 Å, all of the Mn–Mn pairs at 4.21 Å and none of the Co–Co pairs at 4.21 Å)", "energy_meV_per_magnetic_atom": -23}, {"order": "spins opposed in all of the Mn–Mn pairs at 4.21 Å (no moment on Co)", "energy_meV_per_magnetic_atom": -15.6}, {"order": "spins opposed in none of the Co–Mn pairs at 2.58 Å, all of the Mn–Mn pairs at 4.21 Å and all of the Co–Co pairs at 4.21 Å", "energy_meV_per_magnetic_atom": -13.3}, {"order": "parallel spins (1.2 μB on Co)", "energy_meV_per_magnetic_atom": 0}]}, "structure": {"cell": {"a": 5.869, "c": 10.531}, "sites": [["Mn", "2a", 0, 0, 0], ["Mn", "2b", 0, 0, 0.5], ["Co", "4e", 0, 0, 0.2389], ["Ge", "16i", 0.1496, 0.3409, 0.3634]], "relaxed_in": "r²SCAN", "starting_structure": "a calculated one from the Alexandria database"}, "ground_state": {"method": "r²SCAN", "program": "dft", "energy_above_hull_meV_per_atom": 163}, "notes_on_the_results": {"notes": ["By their coarse meshes of k-points, the list's energies can be several meV off.", "The crystal's relaxation began in space group I4/mcm with 12 atoms in the primitive cell, and didn't keep that symmetry.", "Spins are parallel out to 2.52 Å, and opposed in all of the Co–Mn2 pairs at 2.75 Å.", "This is the lowest state found from 11 collinear starts. The list's distances and energies, per Mn or Co atom, are from rougher runs with fewer k-points, on the structure relaxed from parallel spins. With the two compared states relaxed and with the full k-points, this state lies 67 meV per Mn or Co atom below parallel spins. The list leaves out further states, from +5.0 up.", "This order ends lower than in the list, after a relaxation that strains the crystal by up to 2.2% and shifts atoms by up to 0.11 Å."]}}